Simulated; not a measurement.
{"material": "amorphous SiO₂/largely crystalline HfO₂ with an oxide layer of 75% Po and 25% Ta", "family": "dipole layers between amorphous silica and largely crystalline hafnia", "design": {"dopant": "Po", "codopant": "Ta", "share": 25}, "added_cations_1e14_per_cm2": {"Po": 5.44, "Ta": 1.81}, "method": "Learned potentials made this structure. NEP89 quenched the two films, and PET-MAD relaxed them, and then, with every mass set to 25 u, melted the middle of the stack at 5000 K, held it at 3200 K for 4.5 ps, cooled it to 1400 K in 9 ps and then to 100 K, and relaxed it. r²SCAN at 500 eV (PAW, Γ point, dipole correction) then relaxed it for up to 12 steps, towards 0.12 eV/Å. Atoms tagged 0 stayed where the potentials put them, and those tagged 2 moved as one body. The undoped stacks' and crystalline oxides' values were calculated beforehand in the DFT code, with the same PAW files. A threshold shift is the vacuum step of a blank, which is the same stack with a layer of HfO₂, less this stack's.", "check_against_measurements": "This method missed its check: for six elements, differences between mean shifts were 0.32 V off, where 0.25 was allowed and predicting no change gives 0.44. That supports a large change's direction, and not its size. The other quantities are unchecked. No measured shift was compared for Po.", "limits": "There is no silicon channel, gate metal or fixed charge, and the layer was put at the interface by hand. The potentials have no explicit long-range electrostatics. PET-MAD's energies favour large dipoles more than r²SCAN's do, so it probably exaggerates differences between layers. The slab's free faces can set its gap. The melt's height is fixed by an assumed volume for each oxide, which the added thickness mostly repeats.", "note": "This is one small glass. Its step scatters from glass to glass by 0.6 to 1.2 V, depending on the layer, so only the mean of many is a prediction. A state's shares are as the DFT code divides it among the atoms, and another division would give other shares.", "zero_of_the_shifts": "The blank only adds HfO₂ to HfO₂, which should shift nothing, yet its vacuum step lies 0.26 ± 0.05 V from that of the stack with no layer, for an unknown cause. So the zero of these shifts is unsure by about that much, and those from the blank were mostly more negative than the measured ones.", "threshold_shift_of_all_cells_V": {"mean": -0.857, "standard_error": 0.063, "cells": 126, "mean_from_the_stack_with_no_layer": -0.587}, "r2SCAN": {"vacuum_step_hafnia_less_silica_eV": -0.55, "slab_gap_eV": 2.853, "highest_filled_state_shares": {"O": 0.95, "Si": 0.0, "Hf": 0.05, "Po": 0.0, "Ta": 0.0}, "lowest_empty_state_shares": {"O": 0.48, "Si": 0.01, "Hf": 0.01, "Po": 0.46, "Ta": 0.04}, "threshold_shift_V": -0.97, "largest_force_left_eV_per_angstrom": 0.101, "dopants": {"Po": {"effective_coordination_number": 3.78, "oxygen_bond_angstrom": 2.093, "share_of_its_oxygens_on_Si": 0.36, "share_of_its_oxygens_on_Hf": 0.55}, "Ta": {"effective_coordination_number": 5.31, "oxygen_bond_angstrom": 1.961, "share_of_its_oxygens_on_Si": 0.2, "share_of_its_oxygens_on_Hf": 0.4}}, "Si_O_Si_bridges": 41, "oxygens_on_one_Si": 14, "O_O_bonds": 0}, "structure_from_the_learned_potentials": {"cell_angstrom": [10.5, 10.5, 30.0], "elements": "O Si O Si O O O Si O O Si Si O O Si Si O Si O Si O O O O O O Si O O Si Si O Si O O O O O O O O O Si O Si Si Si Si O O O O O O O O Si Si O O O O Si Si O O Si O O O O Si O O Hf O Hf O O O O O O O Hf Hf O Hf O O O O O O O O O O O Hf O Hf O O O Hf Hf O Hf O Hf O O O O Hf O O O O O Hf Hf Hf O Hf O Hf O O O O O Hf Hf O Hf Hf Hf O Hf O Hf O O O O O O Po Po O O O O O O Po O O O Po Ta O Po Ta Po O O", "tags": "1001101011100111000101100011100111001000000110010111100010001011001111101211211111111112221221112222222121112221222121212221111122212112222111221111111111111111111111111", "positions_angstrom": [[5.802, 1.366, 12.426], [8.084, 5.656, 6.887], [2.458, 1.23, 8.083], [9.723, 4.062, 14.91], [4.032, 6.19, 10.252], [4.621, 7.228, 5.792], [2.585, 2.964, 10.094], [8.967, 0.831, 7.471], [3.543, 6.834, 12.856], [6.063, 8.061, 10.794], [2.985, 3.339, 11.586], [7.81, 8.662, 7.088], [7.625, 8.585, 8.721], [8.342, 6.877, 10.804], [2.965, 6.251, 11.472], [6.673, 9.274, 9.899], [8.011, 5.58, 8.515], [2.859, 3.557, 6.054], [8.404, 7.239, 6.56], [7.041, 7.142, 11.715], [5.014, 1.647, 7.529], [3.012, 10.172, 17.554], [9.166, 2.616, 15.374], [6.356, 9.006, 6.456], [0.539, 3.223, 8.251], [4.599, 8.04, 8.255], [5.965, 2.635, 11.469], [9.329, 4.571, 10.677], [6.252, 5.844, 12.206], [5.016, 5.669, 6.206], [3.93, 6.607, 8.681], [7.269, 10.238, 11.098], [1.213, 7.407, 9.452], [2.406, 4.802, 11.899], [9.648, 1.973, 6.522], [4.716, 5.544, 7.784], [1.001, 0.757, 10.844], [10.43, 6.488, 9.239], [6.643, 5.344, 6.122], [5.637, 10.237, 9.045], [2.336, 6.854, 8.439], [2.965, 3.714, 7.665], [6.07, 1.26, 8.676], [7.37, 3.324, 11.855], [4.043, 10.252, 16.298], [10.417, 3.417, 6.733], [4.815, 8.59, 6.726], [0.758, 1.534, 12.261], [9.85, 0.458, 8.766], [9.784, 9.418, 11.218], [8.11, 0.657, 13.599], [5.052, 7.407, 14.615], [1.7, 7.129, 10.988], [3.967, 4.629, 5.459], [7.546, 1.38, 8.029], [0.984, 8.976, 9.331], [6.899, 0.191, 12.662], [3.644, 0.997, 6.941], [3.87, 9.921, 6.511], [9.304, 4.615, 6.502], [4.594, 3.469, 11.816], [1.226, 3.705, 5.75], [9.025, 5.86, 9.761], [8.942, 3.728, 12.007], [8.76, 9.914, 6.683], [3.258, 1.998, 5.694], [0.095, 10.169, 10.025], [3.326, 9.606, 15.005], [5.94, 2.295, 9.898], [9.425, 5.17, 16.114], [0.441, 0.785, 13.631], [2.073, 2.758, 8.618], [8.396, 6.08, 19.092], [3.27, 9.243, 22.719], [6.694, 3.123, 19.928], [8.554, 7.572, 16.848], [1.518, 8.129, 23.005], [8.621, 7.752, 20.97], [9.072, 4.5, 13.449], [1.537, 2.762, 20.903], [1.491, 1.745, 16.093], [4.931, 2.628, 20.844], [0.164, 2.512, 18.652], [1.518, 7.896, 20.848], [3.289, 1.426, 20.391], [3.044, 6.626, 20.451], [3.453, 5.056, 19.121], [10.268, 0.216, 24.108], [8.517, 4.313, 24.534], [5.016, 4.313, 24.541], [1.061, 7.083, 14.504], [8.52, 1.507, 24.483], [1.52, 9.567, 24.531], [7.81, 0.167, 16.537], [2.807, 2.299, 18.645], [10.255, 8.216, 18.658], [10.267, 9.243, 22.718], [8.516, 9.565, 24.534], [5.017, 6.756, 24.484], [3.269, 5.463, 24.11], [10.265, 1.466, 22.523], [3.27, 0.212, 24.11], [1.515, 6.757, 24.477], [5.712, 6.417, 17.792], [1.514, 1.509, 24.48], [8.649, 9.467, 18.18], [10.334, 6.838, 20.22], [7.749, 7.796, 13.037], [6.768, 0.214, 24.11], [3.27, 3.993, 22.719], [8.516, 2.878, 23.008], [10.28, 10.387, 16.951], [6.764, 3.994, 22.72], [3.27, 1.466, 22.528], [5.018, 9.564, 24.537], [10.187, 1.569, 20.396], [6.762, 6.717, 22.528], [7.085, 5.955, 15.2], [6.765, 9.245, 22.718], [1.377, 0.401, 19.895], [10.267, 6.715, 22.523], [8.516, 8.129, 23.007], [6.766, 5.462, 24.112], [9.577, 0.606, 15.047], [9.039, 0.192, 19.61], [7.546, 5.646, 17.338], [2.981, 6.978, 16.101], [1.357, 0.796, 17.904], [1.52, 4.315, 24.533], [3.269, 6.716, 22.526], [5.021, 1.507, 24.486], [6.272, 4.999, 20.239], [8.519, 6.754, 24.478], [1.588, 3.956, 19.092], [6.902, 6.862, 20.33], [10.269, 3.991, 22.718], [5.018, 8.126, 23.009], [1.519, 2.877, 23.006], [10.269, 5.463, 24.107], [0.428, 5.718, 18.446], [4.88, 8.94, 18.844], [3.423, 7.521, 18.629], [5.017, 2.876, 23.01], [6.766, 1.468, 22.526], [6.217, 1.496, 18.582], [5.993, 9.65, 13.549], [7.208, 3.758, 17.912], [4.663, 4.682, 16.087], [6.902, 8.636, 19.013], [6.943, 8.403, 14.885], [0.08, 6.976, 16.829], [5.28, 9.334, 16.828], [1.368, 5.382, 20.601], [10.008, 2.532, 11.98], [9.533, 9.045, 14.544], [4.598, 1.272, 16.012], [4.974, 7.659, 20.719], [6.592, 1.896, 16.686], [1.752, 8.948, 13.043], [4.315, 10.316, 20.049], [8.504, 2.795, 20.808], [10.351, 8.158, 12.894], [2.782, 7.913, 14.32], [2.205, 2.31, 12.56], [5.452, 5.448, 14.113], [3.873, 5.882, 17.387], [2.515, 3.263, 15.391], [2.255, 4.458, 17.03], [0.825, 4.064, 14.593]]}, "structure_after_r2SCAN": {"cell_angstrom": [10.5, 10.5, 30.0], "elements": "O Si O Si O O O Si O O Si Si O O Si Si O Si O Si O O O O O O Si O O Si Si O Si O O O O O O O O O Si O Si Si Si Si O O O O O O O O Si Si O O O O Si Si O O Si O O O O Si O O Hf O Hf O O O O O O O Hf Hf O Hf O O O O O O O O O O O Hf O Hf O O O Hf Hf O Hf O Hf O O O O Hf O O O O O Hf Hf Hf O Hf O Hf O O O O O Hf Hf O Hf Hf Hf O Hf O Hf O O O O O O Po Po O O O O O O Po O O O Po Ta O Po Ta Po O O", "tags": "1001101011100111000101100011100111001000000110010111100010001011001111101211211111111112221221112222222121112221222121212221111122212112222111221111111111111111111111111", "positions_angstrom": [[5.791, 1.358, 12.405], [8.084, 5.656, 6.887], [2.458, 1.23, 8.083], [9.756, 4.028, 14.828], [4.027, 6.156, 10.234], [4.621, 7.228, 5.792], [2.594, 2.992, 10.083], [8.967, 0.831, 7.471], [3.569, 6.875, 12.779], [6.052, 8.028, 10.755], [3.008, 3.338, 11.573], [7.81, 8.662, 7.088], [7.625, 8.585, 8.721], [8.374, 6.893, 10.798], [2.959, 6.237, 11.443], [6.659, 9.26, 9.891], [8.011, 5.58, 8.515], [2.859, 3.557, 6.054], [8.404, 7.239, 6.56], [7.044, 7.127, 11.688], [5.014, 1.647, 7.529], [3.144, 10.162, 17.426], [9.186, 2.589, 15.3], [6.356, 9.006, 6.456], [0.539, 3.223, 8.251], [4.599, 8.04, 8.255], [5.975, 2.624, 11.451], [9.321, 4.553, 10.631], [6.291, 5.798, 12.131], [5.016, 5.669, 6.206], [3.93, 6.607, 8.681], [7.247, 10.207, 11.101], [1.21, 7.406, 9.44], [2.434, 4.794, 11.927], [9.648, 1.973, 6.522], [4.716, 5.544, 7.784], [1.054, 0.759, 10.779], [10.43, 6.488, 9.239], [6.643, 5.344, 6.122], [5.637, 10.237, 9.045], [2.336, 6.854, 8.439], [2.965, 3.714, 7.665], [6.07, 1.26, 8.676], [7.393, 3.278, 11.836], [4.097, 10.264, 16.109], [10.417, 3.417, 6.733], [4.815, 8.59, 6.726], [0.79, 1.524, 12.194], [9.85, 0.458, 8.766], [9.778, 9.468, 11.2], [8.124, 0.664, 13.539], [5.125, 7.342, 14.537], [1.68, 7.092, 10.969], [3.967, 4.629, 5.459], [7.546, 1.38, 8.029], [0.984, 8.976, 9.331], [6.887, 0.184, 12.654], [3.644, 0.997, 6.941], [3.87, 9.921, 6.511], [9.304, 4.615, 6.502], [4.61, 3.465, 11.804], [1.226, 3.705, 5.75], [9.026, 5.864, 9.752], [8.96, 3.701, 11.956], [8.76, 9.914, 6.683], [3.258, 1.998, 5.694], [0.106, 10.178, 10.005], [3.311, 9.604, 14.867], [5.934, 2.302, 9.884], [9.48, 5.133, 16.027], [0.462, 0.737, 13.529], [2.073, 2.758, 8.618], [8.493, 6.068, 18.934], [3.293, 9.264, 22.506], [6.722, 3.084, 19.743], [8.567, 7.538, 16.696], [1.541, 8.15, 22.791], [8.647, 7.792, 20.744], [9.093, 4.483, 13.382], [1.565, 2.768, 20.686], [1.548, 1.672, 15.911], [4.951, 2.651, 20.624], [0.21, 2.485, 18.439], [1.544, 7.895, 20.621], [3.326, 1.428, 20.211], [3.047, 6.626, 20.267], [3.496, 5.036, 18.947], [10.292, 0.237, 23.894], [8.54, 4.335, 24.32], [5.039, 4.334, 24.327], [1.032, 7.061, 14.396], [8.543, 1.529, 24.269], [1.544, 9.589, 24.318], [7.85, 0.108, 16.383], [2.855, 2.286, 18.438], [10.297, 8.204, 18.479], [10.291, 9.265, 22.504], [8.54, 9.587, 24.32], [5.041, 6.777, 24.27], [3.293, 5.484, 23.896], [10.288, 1.487, 22.309], [3.293, 0.234, 23.896], [1.538, 6.779, 24.263], [5.752, 6.379, 17.571], [1.537, 1.53, 24.266], [8.685, 9.434, 18.054], [10.349, 6.813, 20.046], [7.699, 7.818, 13.009], [6.792, 0.235, 23.896], [3.294, 4.015, 22.505], [8.54, 2.899, 22.794], [10.34, 10.335, 16.824], [6.787, 4.016, 22.506], [3.293, 1.488, 22.314], [5.042, 9.586, 24.323], [10.218, 1.574, 20.208], [6.786, 6.738, 22.314], [7.148, 5.8, 15.104], [6.789, 9.266, 22.504], [1.42, 0.389, 19.718], [10.291, 6.737, 22.31], [8.54, 8.15, 22.794], [6.79, 5.484, 23.898], [9.626, 0.582, 14.968], [9.065, 0.191, 19.442], [7.61, 5.587, 17.212], [2.984, 6.93, 15.936], [1.424, 0.766, 17.75], [1.544, 4.337, 24.32], [3.293, 6.738, 22.312], [5.045, 1.528, 24.272], [6.369, 4.987, 19.956], [8.543, 6.776, 24.264], [1.61, 3.948, 18.899], [6.93, 6.874, 20.15], [10.292, 4.013, 22.505], [5.041, 8.148, 22.795], [1.543, 2.899, 22.792], [10.292, 5.485, 23.893], [0.496, 5.721, 18.258], [4.885, 8.958, 18.666], [3.458, 7.501, 18.423], [5.04, 2.898, 22.796], [6.79, 1.49, 22.312], [6.274, 1.42, 18.403], [5.983, 9.697, 13.597], [7.239, 3.675, 17.69], [4.671, 4.61, 15.931], [6.906, 8.618, 18.804], [6.908, 8.427, 14.886], [0.092, 6.972, 16.686], [5.349, 9.316, 16.58], [1.402, 5.369, 20.426], [10.043, 2.519, 11.906], [9.547, 9.045, 14.468], [4.644, 1.28, 15.836], [4.998, 7.662, 20.488], [6.646, 1.852, 16.526], [1.698, 8.928, 12.948], [4.363, 10.314, 19.896], [8.546, 2.8, 20.59], [10.299, 8.159, 12.822], [2.757, 7.906, 14.208], [2.234, 2.291, 12.529], [5.526, 5.404, 14.049], [3.912, 5.847, 17.233], [2.53, 3.225, 15.253], [2.27, 4.427, 16.852], [0.846, 4.013, 14.476]]}, "run_times": ["melt and quench of 2 cells with the learned potential PET-MAD, 64 runs (169 atoms): 2,143 to 4,948 s each on 4 vCPUs (AMD EPYC, Intel Xeon).", "r²SCAN relaxation, 128 runs (169 atoms): 543 to 2,041 s each on 16 vCPUs (AMD EPYC, Intel Xeon).", "HSE06 single point, 4 runs (169 atoms): 779 to 1,603 s each on 16 vCPUs (AMD EPYC)."]}